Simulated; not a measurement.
{"subject": "Diffusion of one Cu adatom on Cu(111) with Ga in a quarter of its top layer", "series": ["Adatoms on Cu(111) with Ga in a quarter of its top layer, in which the adatom changes", "Cu adatoms on Cu(111), with a solute in a quarter of its top layer, in which the solute changes"], "substrate": "The cell has Cu₆₀Ga₄ and one adatom, in 10.07 × 10.07 Å at 60°, and is 21.7 Å high. It was cut from the fcc crystal (a = 3.561 Å in r²SCAN+rVV10), with close-packed rows along x, and its lowest 32 atoms are held. The added element's arrangement is a chosen model, p(2×2), and wasn't compared with others, such as mixed, clustered or misfitted ones. The clean slab was relaxed in each semilocal method, also from one random shake, which found nothing lower by over 0.02 eV. No other reconstruction was tried, whatever the real face does.", "method": {"r²SCAN+rVV10": "Plane-wave PAW in the DFT code, with a cutoff of 450 eV (the middle of a smooth one), 3 × 3 k-points centred on Γ, Gaussian smearing of 0.15 eV extrapolated to zero, and a dipole correction. Sites and saddles were run without spin, unless a test of each found a lower magnetic state. Each site and saddle is converged to 0.03 eV/Å on DFT's own forces, and each saddle's DFT curvature along its path is negative or nearly zero, unless a doubt says otherwise. Forces had an SCF tolerance of 1e-6 eV an atom, which is looser than the default. Each energy had the default, and the program's search for lower electronic states.", "PBEsol": "Converged in the same way at its own lattice constant (+0.1%), with a cutoff of 420 eV. Its points began at r²SCAN+rVV10's, and it had no search of its own for other sites or paths.", "RPBE": "Converged in the same way at its own lattice constant (+3.2%), with a cutoff of 420 eV. Its points began at r²SCAN+rVV10's, and it had no search of its own for other sites or paths.", "search": "The learned potential PET-MAD-S v1.6.0, corrected to this case's 10 r²SCAN+rVV10 points, proposed the structures. From 10 unlike places it found 2 sites and traced 1 path between sites, and 5 exchanges with one surface atom, of which DFT followed the lowest if it came within about 0.6 eV of the hops. Every energy here is DFT's, but which sites a saddle joins, and the stability of each point in other directions, rest on that corrected potential. An exchange that DFT didn't follow can still end far below the adatom's lowest site.", "left_out": "The energies have no zero-point or thermal part, and no spin–orbit coupling. The cell is neutral, and the surface has no defects but those named."}, "known_errors": ["No measurement on a strained, capped, alloyed or partly covered metal was compared. Against 87 measured barriers on flat faces, mostly of metals, r²SCAN+rVV10's median error is 26% (0.08 eV), more often too high than too low, which misses our mark of 20%. Between cases that share an adatom or a substrate and differ by over 0.1 eV, it has the right order in 169 of 186 pairs, with a mean error of 47% of the mean difference. The measurements have errors too, and those of different laboratories sometimes differ severalfold. On the 67 that all three have, the median errors are 25% in r²SCAN+rVV10, 26% in PBEsol and 19% in RPBE.", "Against 26 measured adsorption energies of metal atoms, nearly all on metals, r²SCAN+rVV10's median error is 26% (0.53 eV; always guessing the measured median gives 15%), and it binds too strongly in 21. That misses our mark of 10%.", "A harder search from other starts, begun on another potential, was made for 24 random cases of this sort. It changed none of 31 barriers by over 0.03 eV, and 2 more had a value in only one of the searches. Rearranged structures are only met by chance, and it met one over 0.1 eV below the usual search's lowest in 1 of those cases. In one its lowest site was 1.6 eV (20%) higher.", "In 15 random cases on flat metals, two more layers with a finer k-mesh and more vacuum changed barriers by a mean of 0.01 eV (2% of their mean size) and at most 0.03 eV, and adsorption energies by a mean of 0.04 eV (1% or less of their mean size) and at most 0.14 eV. In 1 case the larger cell gave no barrier. In one more the two cells' lowest sites were unlike structures, 2.8 eV apart.", "In 11 random cases on flat metals, a wider cell changed barriers by a mean of 0.01 eV (3% of their mean size) and at most 0.07 eV, and adsorption energies by a mean of 0.04 eV (1% of their mean size) and at most 0.11 eV. In one more the two cells' lowest sites were unlike structures, 1.1 eV apart."], "meanings": "An adsorption energy is from the clean slab and the free atom, and is negative where the atom binds. A barrier for hopping is the highest saddle on the lowest route that was found from the adatom's lowest site to a copy of it, less that site's energy. A structure counts as rearranged, and not as a site, if an atom of the slab has left its place, or if the adatom lies over 2 Å below where it would touch the slab from above (by covalent radii).", "energies_eV": {"barrier for hopping, in the easiest direction": {"r²SCAN+rVV10": 0.168, "PBEsol": 0.183, "RPBE": 0.147}, "adsorption energy": {"r²SCAN+rVV10": -3.044, "PBEsol": -3.013, "RPBE": -2.229}}, "agreement_between_methods": ["The barrier for hopping spans 0.036 eV among these 3 methods, or 22% of their mean size.", "The adsorption energy spans 0.815 eV among these 3 methods, or 30% of their mean size.", "They agree on the sign of each energy that more than one of them gives."], "rates_per_second": {"about": "At 25, 100, 250 and 400 °C, for crossing one copy of that saddle from the site that its barrier counts from, by transition-state theory with no tunnelling or recrossing. Every method takes r²SCAN+rVV10's prefactors, which treat the adatom alone, on a held slab, as a quantum harmonic oscillator. The prefactors haven't been checked against measurements, and an error of 0.1 eV in a barrier changes a rate 49-fold at 25 °C and 5.6-fold at 400 °C.", "hopping, in the easiest direction": {"prefactor": "1.8e12, 1.8e12, 1.8e12, 1.8e12 (from vibrations of 2.6, 2.6 and 5.7 THz at the site, and 3.8 and 5.7 THz across the saddle)", "note": "The barrier is under 3 kT from 400 °C in r²SCAN+rVV10 and RPBE. The motion is then no longer by separate hops, and the rate is only a scale.", "r²SCAN+rVV10": "2.6e9, 9.5e9, 4.3e10, 9.8e10", "PBEsol": "1.4e9, 6.0e9, 3.1e10, 7.6e10", "RPBE": "5.8e9, 1.8e10, 6.8e10, 1.4e11", "fastest_over_slowest": "4.1, 3.1, 2.2, 1.9"}}, "routes_in_r²SCAN+rVV10": {"barrier for hopping, in the easiest direction": "Routes of this height span the whole plane. On the corrected potential one of them has 2 moves, of 2.9 and 2.9 Å, and advances by (-5.0, 0.0) Å."}, "sites_and_saddles_in_r²SCAN+rVV10": {"lowest site": {"place": "an hcp hollow (above an atom of the second layer)", "nearest_neighbours_A": "3 Cu at 2.36", "height_over_the_clean_slab's_outermost_atom_A": 1.66, "most_displaced_atom_of_the_slab": "Cu, by 0.03 Å", "adatom's_Bader_charge_e": 0.06, "adatom's_Hirshfeld_moment_muB": 0.0, "change_in_the_work_function_eV": -0.42, "atoms_around_the_adatom_A": "Cu 0.00 0.00 0.00; Cu 1.28 0.74 -1.83; Cu 0.00 -1.48 -1.83; Cu -1.28 0.74 -1.83; Ga 2.52 -1.46 -1.63; Ga 0.00 2.91 -1.63; Ga -2.52 -1.46 -1.63; Cu 0.00 0.00 -3.91"}, "saddle of the hop": {"energy_over_the_lowest_site_eV": 0.168, "place": "a bridge", "nearest_neighbours_A": "1 Cu at 2.27, 1 Ga at 2.32, 1 Cu at 2.71", "height_over_the_clean_slab's_outermost_atom_A": 1.64, "most_displaced_atom_of_the_slab": "Cu, by 0.15 Å", "adatom's_Bader_charge_e": 0.02, "adatom's_Hirshfeld_moment_muB": 0.0, "change_in_the_work_function_eV": -0.41, "adatom's_rough_share_of_the_motion_along_the_path": 0.96, "atoms_around_the_adatom_A": "Cu 0.00 0.00 0.00; Cu 0.63 1.02 -1.93; Ga -0.74 -1.36 -1.74; Cu -1.89 0.90 -1.72; Cu 1.79 -1.22 -1.73; Cu -0.69 3.13 -1.81; Cu 3.11 0.93 -1.81; Cu -3.23 -1.27 -1.83; Cu -0.68 0.20 -3.88; Cu 0.58 -3.47 -1.83; Ga 1.85 3.13 -1.63"}, "other site 1": {"energy_over_the_lowest_site_eV": 0.024, "place": "an fcc hollow (above no atom of the second layer)", "nearest_neighbours_A": "3 Cu at 2.35", "height_over_the_clean_slab's_outermost_atom_A": 1.64, "most_displaced_atom_of_the_slab": "Ga, by 0.04 Å", "adatom's_Bader_charge_e": 0.06, "adatom's_Hirshfeld_moment_muB": 0.0, "change_in_the_work_function_eV": -0.39, "atoms_around_the_adatom_A": "Cu 0.00 0.00 0.00; Cu 1.29 -0.75 -1.82; Cu 0.00 1.49 -1.82; Cu -1.29 -0.74 -1.82; Ga 2.52 1.45 -1.60; Ga -2.52 1.45 -1.60; Ga 0.00 -2.91 -1.60; Cu 1.26 0.72 -3.88; Cu 0.00 -1.45 -3.88; Cu -1.26 0.73 -3.88"}}, "clean_surface": {"work_function_eV": {"r²SCAN+rVV10": 4.85, "PBEsol": 4.81, "RPBE": 4.5}, "top_layer's_d_band_centre_from_the_Fermi_level_eV": {"r²SCAN+rVV10": {"Cu": -2.8}}}, "free_atom": {"moment_muB": {"r²SCAN+rVV10": 1.0, "PBEsol": 1.0, "RPBE": 1.0}}, "run_times": ["r²SCAN+rVV10 relaxation of a bulk metal in the DFT code (1 atoms): 8 s on 8 vCPUs (AMD EPYC).", "r²SCAN+rVV10 relaxation of a clean slab (64 atoms): 292 s on 16 vCPUs (AMD EPYC).", "search for sites and paths on the learned potential PET-MAD-S v1.6.0 (65 atoms): 360 s on 8 vCPUs (AMD EPYC).", "r²SCAN+rVV10 single points that steer the search in the DFT code, 2 runs (65 atoms): 102 to 185 s each on 16 vCPUs (AMD EPYC).", "search for sites and paths on the learned potential PET-MAD-S v1.6.0, corrected to the DFT points so far, 2 runs (65 atoms): 388 to 447 s each on 8 vCPUs (AMD EPYC).", "r²SCAN+rVV10 points that settle a minimum, and its search for lower states, in the DFT code, 2 runs (65 atoms): 287 to 290 s each on 16 vCPUs (AMD EPYC).", "r²SCAN+rVV10 points that settle a saddle, and its search for lower states, in the DFT code (65 atoms): 1,178 s on 16 vCPUs (Intel Xeon).", "r²SCAN+rVV10 single point of a clean slab, with the search for lower states, in the DFT code (64 atoms): 508 s on 16 vCPUs (AMD EPYC).", "r²SCAN+rVV10 states of a free atom in the DFT code (1 atoms): 31 s on 8 vCPUs (AMD EPYC).", "r²SCAN+rVV10 single points for the adatom's vibrations in the DFT code, 2 runs (65 atoms): 190 to 235 s each on 16 vCPUs (AMD EPYC).", "PBEsol relaxation of a bulk metal in the DFT code (1 atoms): 7 s on 8 vCPUs (AMD EPYC).", "PBEsol relaxation of a clean slab, 2 runs (64 atoms): 46 to 357 s each on 16 vCPUs (Intel Xeon).", "PBEsol single point of a clean slab, with the search for lower states, in the DFT code (64 atoms): 435 s on 16 vCPUs (Intel Xeon).", "PBEsol states of a free atom in the DFT code (1 atoms): 11 s on 8 vCPUs (AMD EPYC).", "PBEsol points that settle a minimum, and its search for lower states, in the DFT code, 2 runs (65 atoms): 137 s each on 16 vCPUs (AMD EPYC).", "PBEsol points that settle a saddle, and its search for lower states, in the DFT code (65 atoms): 242 s on 16 vCPUs (Intel Xeon).", "RPBE relaxation of a bulk metal in the DFT code (1 atoms): 6 s on 8 vCPUs (AMD EPYC).", "RPBE relaxation of a clean slab, 2 runs (64 atoms): 30 to 392 s each on 16 vCPUs (AMD EPYC, Intel Xeon).", "RPBE single point of a clean slab, with the search for lower states, in the DFT code (64 atoms): 255 s on 16 vCPUs (AMD EPYC).", "RPBE states of a free atom in the DFT code (1 atoms): 11 s on 8 vCPUs (AMD EPYC).", "RPBE points that settle a minimum, and its search for lower states, in the DFT code, 2 runs (65 atoms): 190 to 302 s each on 16 vCPUs (AMD EPYC, Intel Xeon).", "RPBE points that settle a saddle, and its search for lower states, in the DFT code (65 atoms): 178 s on 16 vCPUs (AMD EPYC)."]}